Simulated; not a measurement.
{"formula": "CsRbCdGe", "space_group": "Amm2", "property": "Bader charges", "method": {"name": "r²SCAN, with Bader's analysis of the density", "program": "our DFT code", "known_error": "In our tests on over 100 crystals, our DFT code's and VASP's mean charges of an element differed by 0.01 e in the median, and by about 0.3 e at most, in perchlorates, where our DFT code's match a calculation with all the electrons."}, "notes": ["A Bader charge is not an oxidation state: in a salt it's usually smaller, and in an alloy it also counts how the atoms share the space.", "Our own script averages the atoms' charges, and gives any maximum of the density on a bond between two like atoms of a non-metal or metalloid to those atoms."], "caution": "The crystal's structure or ground state is in some doubt; see the notes after the results.", "values": {"mean_charges_e": {"Cs": 0.65, "Rb": 0.72, "Cd": -0.24, "Ge": -1.13}, "mean_basin_volumes_Å3": {"Cs": 42.2, "Rb": 33.5, "Cd": 37.0, "Ge": 45.9}}, "structure": {"cell": {"a": 6.636, "b": 11.4, "c": 8.389}, "sites": [["Cs", "4d", 0, 0.1687, 0], ["Rb", "4e", 0.5, 0.1683, 0.2827], ["Cd", "4c", 0.2493, 0, 0.6364], ["Ge", "2a", 0, 0, 0.3972], ["Ge", "2b", 0.5, 0, 0.8754]], "relaxed_in": "r²SCAN", "starting_structure": "a calculated one from the Open Quantum Materials Database"}, "ground_state": {"method": "r²SCAN", "program": "our DFT code", "energy_above_hull_meV_per_atom": 7, "magnetic_order": "none"}, "notes_on_the_results": {"notes": ["The remaining notes are on the crystal's structure and ground state.", "In r²SCAN, a gap as narrow as this crystal's is often half the real one, or less."]}, "run_times": {"this_property": ["Our DFT code, r²SCAN single point with Bader charges (8 atoms, 144 k-points): 51 s on 4 vCPUs (Intel Xeon)."]}}